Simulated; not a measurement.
{"formula": "C8H5BrO3", "space_group": "P2_1/c", "property": "band gap", "method": {"name": "HSE06, without phonons or spin–orbit coupling, but for the values that name the coupling", "program": "dft", "known_error": ""}, "notes": ["Coordinates of k are in the reciprocal axes of the conventional cell."], "structure": {"cell": {"a": 7.408, "b": 3.861, "c": 25.715, "beta": 101.52}, "sites": [["C", "4e", 0.0266, 0.1101, 0.3715], ["C", "4e", 0.0393, 0.7049, 0.0833], ["C", "4e", 0.0843, 0.0942, 0.6676], ["C", "4e", 0.2076, 0.2313, 0.3644], ["C", "4e", 0.212, 0.5997, 0.0766], ["C", "4e", 0.2627, 0.1923, 0.661], ["C", "4e", 0.3246, 0.0967, 0.615], ["C", "4e", 0.379, 0.1019, 0.2014], ["H", "4e", 0.048, 0.1358, 0.9461], ["H", "4e", 0.1181, 0.1708, 0.2329], ["H", "4e", 0.2571, 0.1196, 0.3303], ["H", "4e", 0.459, 0.1848, 0.6098], ["H", "4e", 0.5131, 0.0196, 0.1934], ["O", "4e", 0.0192, 0.193, 0.7098], ["O", "4e", 0.2995, 0.0554, 0.8932], ["O", "4e", 0.3319, 0.0148, 0.243], ["Br", "4e", 0.2949, 0.7369, 0.0147]], "relaxed_in": "r²SCAN+rVV10", "starting_structure": "a measured one from the Crystallography Open Database"}, "values": {"band_gap_eV": 3.1, "gap_type": "direct", "valence_top_at": "zone-boundary point k = (0.5, 0, 0)", "conduction_bottom_at": "zone-boundary point k = (0.5, 0, 0)", "least_direct_gap_eV": 3.1, "band_gap_with_spin_orbit_eV": 3.09}, "ground_state": {"method": "r²SCAN+rVV10", "program": "dft", "energy_above_hull_meV_per_atom": 284, "band_gap_eV": 2.31, "magnetic_order": "none"}, "notes_on_the_results": {"notes": ["The gap with spin–orbit coupling is HSE06's, less the 0.01 eV that the coupling takes from the gap in r²SCAN on this structure.", "The remaining notes are on the crystal's structure and ground state.", "Its volume ends 5% smaller than in the measured structure from which it began. The calculation leaves out thermal and zero-point expansion."]}, "run_times": {"this_property": ["HSE06 single point with band energies (68 atoms, 18 k-points, bands at 6 k-points): 43 s on 32 vCPUs (AMD EPYC).", "r²SCAN single point, 2 runs (68 atoms): 9 s (18 k-points) and 16 s (56 k-points) on 16 vCPUs (AMD EPYC).", "r²SCAN single point with band energies, 2 runs (68 atoms, 18 k-points): 12 s (bands at 23 k-points) and 20 s (bands at 52 k-points) on 16 vCPUs (AMD EPYC).", "r²SCAN+SOC single point with band energies (68 atoms, 18 k-points, with a search for the band edges over many further k-points): 31 s on 16 vCPUs (AMD EPYC).", "Together these used 46 vCPU-minutes.", "Of these, the runs added for a study of the band edges with spin–orbit coupling (methods run: r²SCAN, r²SCAN+SOC) used 23 vCPU-minutes.", "A calculation may also rest on runs that weren't added for it."]}}